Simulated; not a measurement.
{"material": "amorphous Ta₅₁Si₂₆Ti₂₃ oxide", "family": "optical oxide films and glasses", "design": {"base": "Ta", "second": "Si", "second_percent": 26, "third": "Ti", "third_percent": 23, "fourth": null, "fourth_percent": 0}, "nominal_atomic_percent": {"O": 69.28, "Si": 7.99, "Ta": 15.67, "Ti": 7.07}, "method": "One cell of this glass, which learned potentials quenched from the melt and DFT then relaxed. One cell's values scatter about the glass's. Springs kept the hot anions from pairing. So fast a quench leaves more disorder than a real glass has, and the composition may really crystallise or unmix. VASP then calculated the cells in r²SCAN+rVV10 at one k-point, without spin. A cell counts as relaxed if no force is over 0.15 eV/Å. A learned potential proposes how the ions follow a strain or a field, and directions in which it slides are pinned. That can leave one cell's modulus a fifth too high. The moduli are Voigt's averages, an upper bound. Neighbours are counted within 1.32 times the cation's usual distance to its three nearest anions, and their means are over the cations. The mean bond length averages each kind of bond's median. The formation energy is from the elements' crystals and molecules, whose runs had their own cutoff and k-meshes, with no correction. The electrons' responses are plain r²SCAN's. The spectrum is of independent electrons on a finer mesh, with the empty bands raised by HSE06's shift. Tauc's line is fitted where α is 30,000 to 200,000 per cm, and no gap is given where it ends well below the cells' lowest transitions. The index is at 633 nm, from ε∞ in a finite field, with that spectrum's dispersion.", "check_against_measurements": {"summary": "Against measurements on dense films and bulk glasses of oxides and oxynitrides, this method's mean error, and its root-mean-square error in a change, were: density 1% low and 5% (45 cases); Young's modulus 18% low and 21% (29 cases); index 1% high and 3% (34 cases); dielectric constant κ 3% low and 37% (76 cases); Tauc gap 13% low and 23% (31 cases, and 1 with no value). Over amorphous materials of all sorts, they were 1% high and 2% for 50 bond lengths, and 1% high and 13% for 53 coordination numbers. No formation energy or thermal conductivity was compared.", "properties": {"density": {"bar": "met", "least_change_taken_as_resolved": "12%"}, "Young's modulus": {"bar": "missed, with an error in a change of 21% (23% among films), against a bar of 11% and 64% for predicting no change", "least_change_taken_as_resolved": "26%"}, "refractive index": {"bar": "missed, with an error in a change of 4.1% among films, against a bar of 3.5% and 19% for predicting no change", "least_change_taken_as_resolved": "7%"}, "dielectric constant κ": {"bar": "missed, with an error in a change of 37% (45% among films), against a bar of 15% and 90% for predicting no change", "least_change_taken_as_resolved": "57%"}, "Tauc gap": {"bar": "missed, with an error in a change of 23%, against a bar of 9% and 39% for predicting no change", "least_change_taken_as_resolved": "26%"}, "mean bond length": {"bar": "missed, with an error in a change of 2.7% among films, against a bar of 2% and 22% for predicting no change", "least_change_taken_as_resolved": "4%"}, "mean coordination number": {"bar": "missed, with an error in a change of 13% (15% among films), against a bar of 10% and 69% for predicting no change", "least_change_taken_as_resolved": "17%"}}}, "atoms_in_the_cell": {"O": 70, "Si": 8, "Ta": 16, "Ti": 7}, "density_g_per_cm3": 5.494, "youngs_modulus_gpa": 100.595, "mean_coordination": 5.129, "mean_bond_length_angstrom": 1.867, "formation_energy_ev_per_atom": -3.058, "static_dielectric_constant": 16.124, "refractive_index": 1.997, "tauc_gap_ev": 4.298, "bulk_modulus_gpa": 76.937, "shear_modulus_gpa": 39.231, "electronic_dielectric_constant": 3.829, "hse06_gap_between_levels_at_gamma_ev": 4.205, "failures": [], "structure_from_the_learned_potential": {"cubic_cell_side_angstrom": 11.148, "positions_angstrom": {"O": [[3.827, 9.215, 0.887], [1.85, 7.646, 1.878], [4.608, 4.289, 1.351], [0.59, 4.521, 9.791], [8.546, 6.179, 3.265], [5.255, 6.22, 9.237], [10.015, 3.889, 3.788], [8.357, 1.344, 4.118], [4.904, 7.946, 3.142], [5.705, 7.619, 0.09], [1.198, 9.597, 3.615], [6.868, 9.794, 5.842], [9.088, 8.942, 7.038], [1.716, 4.07, 5.538], [5.718, 9.958, 10.068], [1.1, 9.563, 0.156], [8.943, 4.984, 10.127], [10.933, 9.269, 9.19], [0.166, 3.454, 7.489], [8.066, 0.433, 1.806], [4.986, 0.223, 4.909], [1.31, 1.996, 9.308], [9.455, 7.774, 10.557], [2.6, 7.365, 4.671], [9.383, 2.573, 6.233], [10.984, 10.774, 5.629], [0.415, 8.285, 6.708], [3.624, 4.395, 9.957], [7.892, 7.13, 5.986], [7.381, 8.388, 1.938], [5.737, 10.733, 2.121], [9.256, 4.004, 1.541], [7.536, 3.728, 4.902], [8.701, 9.851, 3.727], [3.427, 6.396, 0.343], [10.386, 5.462, 5.787], [3.455, 8.4, 9.47], [6.913, 3.208, 2.155], [3.99, 2.758, 4.93], [5.196, 6.585, 5.839], [10.36, 7.819, 4.421], [1.222, 6.826, 10.336], [4.896, 1.924, 2.851], [9.459, 10.831, 10.856], [6.913, 5.536, 0.955], [7.239, 0.773, 8.965], [5.228, 10.95, 7.502], [1.531, 4.186, 1.171], [0.477, 2.044, 4.704], [2.623, 0.706, 3.836], [10.129, 6.507, 8.19], [3.771, 4.321, 7.087], [10.245, 8.533, 1.737], [6.937, 1.372, 6.223], [3.409, 0.564, 9.281], [6.203, 4.122, 10.201], [6.534, 8.307, 7.966], [5.204, 2.41, 8.496], [5.429, 1.294, 11.143], [9.795, 0.276, 8.157], [10.51, 0.41, 2.822], [10.658, 5.908, 0.86], [5.991, 5.302, 3.851], [9.947, 2.602, 9.642], [7.844, 2.126, 11.131], [3.548, 5.066, 3.592], [2.676, 1.944, 7.016], [1.446, 10.949, 7.764], [6.49, 4.709, 7.236], [0.571, 5.849, 3.308]], "Si": [[7.518, 8.616, 6.734], [2.228, 1.089, 8.329], [8.053, 2.236, 5.434], [0.199, 3.136, 9.035], [6.026, 0.021, 6.132], [4.068, 1.289, 4.137], [2.964, 3.287, 6.14], [8.93, 0.194, 3.141]], "Ta": [[5.067, 4.231, 8.468], [10.089, 7.178, 6.416], [10.406, 6.258, 10.088], [1.125, 7.704, 3.583], [5.216, 5.576, 0.042], [8.975, 8.11, 2.944], [7.887, 4.042, 0.185], [5.285, 8.221, 9.43], [0.727, 0.24, 4.135], [5.545, 8.936, 1.723], [6.444, 1.375, 1.533], [8.921, 1.001, 9.652], [2.403, 8.246, 0.131], [10.974, 10.035, 7.477], [10.961, 3.588, 5.611], [5.307, 0.58, 9.299]], "Ti": [[8.337, 4.386, 3.207], [10.44, 9.303, 10.959], [6.679, 5.587, 5.677], [4.897, 3.969, 3.07], [2.145, 5.07, 10.865], [11.12, 4.723, 2.08], [4.237, 6.607, 4.261]]}}, "structure_relaxed_by_dft": {"cubic_cell_side_angstrom": 11.14, "positions_angstrom": {"O": [[3.822, 9.204, 0.885], [1.834, 7.641, 1.855], [4.623, 4.283, 1.351], [0.582, 4.524, 9.786], [8.519, 6.177, 3.276], [5.236, 6.217, 9.226], [9.995, 3.874, 3.784], [8.349, 1.321, 4.129], [4.928, 7.92, 3.109], [5.71, 7.593, 0.08], [1.216, 9.581, 3.64], [6.856, 9.794, 5.832], [9.093, 8.961, 7.02], [1.704, 4.066, 5.527], [5.714, 9.944, 10.124], [1.095, 9.572, 0.149], [8.951, 5.004, 10.113], [10.906, 9.244, 9.179], [0.168, 3.459, 7.482], [8.063, 0.419, 1.809], [4.957, 0.218, 4.921], [1.291, 1.992, 9.308], [9.439, 7.759, 10.579], [2.596, 7.36, 4.663], [9.363, 2.578, 6.239], [10.973, 10.771, 5.621], [0.421, 8.28, 6.691], [3.618, 4.388, 9.953], [7.886, 7.151, 5.966], [7.403, 8.405, 1.885], [5.728, 10.732, 2.13], [9.255, 4.034, 1.537], [7.509, 3.706, 4.886], [8.695, 9.821, 3.747], [3.425, 6.389, 0.347], [10.343, 5.453, 5.786], [3.453, 8.407, 9.462], [6.929, 3.206, 2.158], [3.982, 2.762, 4.933], [5.196, 6.6, 5.832], [10.358, 7.796, 4.408], [1.237, 6.836, 10.297], [4.916, 1.93, 2.864], [9.439, 10.811, 10.859], [6.925, 5.521, 0.96], [7.23, 0.761, 8.966], [5.217, 10.923, 7.52], [1.564, 4.163, 1.172], [0.457, 2.038, 4.697], [2.62, 0.726, 3.803], [10.132, 6.533, 8.181], [3.769, 4.333, 7.076], [10.27, 8.517, 1.752], [6.908, 1.375, 6.226], [3.404, 0.569, 9.296], [6.22, 4.135, 10.181], [6.569, 8.313, 7.979], [5.198, 2.409, 8.511], [5.42, 1.308, 0.005], [9.806, 0.286, 8.161], [10.497, 0.386, 2.811], [10.715, 5.895, 0.855], [5.988, 5.292, 3.852], [9.92, 2.619, 9.641], [7.843, 2.112, 11.139], [3.538, 5.074, 3.588], [2.67, 1.942, 7.02], [1.455, 10.926, 7.773], [6.488, 4.709, 7.223], [0.594, 5.817, 3.322]], "Si": [[7.522, 8.626, 6.723], [2.221, 1.087, 8.337], [8.035, 2.227, 5.437], [0.187, 3.139, 9.028], [6.002, 0.018, 6.142], [4.065, 1.294, 4.134], [2.952, 3.287, 6.144], [8.917, 0.171, 3.15]], "Ta": [[5.059, 4.234, 8.463], [10.073, 7.185, 6.39], [10.417, 6.266, 10.062], [1.114, 7.695, 3.568], [5.22, 5.574, 0.046], [8.961, 8.095, 2.926], [7.898, 4.039, 0.166], [5.286, 8.219, 9.416], [0.73, 0.245, 4.12], [5.547, 8.939, 1.688], [6.445, 1.377, 1.543], [8.914, 0.998, 9.658], [2.392, 8.244, 0.106], [10.97, 10.027, 7.463], [10.939, 3.592, 5.602], [5.303, 0.57, 9.318]], "Ti": [[8.322, 4.381, 3.199], [10.43, 9.289, 10.952], [6.669, 5.589, 5.666], [4.883, 3.978, 3.077], [2.145, 5.065, 10.868], [0.0, 4.707, 2.08], [4.227, 6.623, 4.257]]}}, "run_times": ["melt and quench on the learned potential PET-MAD-S 1.6 (with VASP's single points, to correct its pressure), 6 runs (101 to 104 atoms): 7,341 to 7,981 s each on 4 vCPUs (AMD EPYC).", "r²SCAN+rVV10 relaxation in VASP, 6 runs (101 to 104 atoms): 567 to 2,599 s each on 16 vCPUs (AMD EPYC).", "r²SCAN response to a field in VASP, 4 runs (101 atoms): 1,451 to 2,276 s each on 16 vCPUs (AMD EPYC, Intel Xeon).", "r²SCAN+rVV10 force constants in VASP, 4 runs (101 atoms): 506 to 983 s each on 16 vCPUs (AMD EPYC, Intel Xeon).", "r²SCAN+rVV10 elastic constants in VASP, 6 runs (101 to 104 atoms): 1,017 to 1,828 s each on 16 vCPUs (AMD EPYC).", "HSE06 levels in VASP, 4 runs (101 atoms): 186 to 368 s each on 16 vCPUs (AMD EPYC, Intel Xeon).", "r²SCAN optical spectrum in VASP, 4 runs (101 atoms): 555 to 1,052 s each on 16 vCPUs (AMD EPYC).", "r²SCAN response to a field in VASP (again, by damped steps, as the Born charges had missed their sum rule) (101 atoms): 2,958 s on 16 vCPUs (AMD EPYC)."]}